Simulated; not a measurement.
{"formula": "Ca3WO6", "space_group": "P2_1/c", "property": "relaxed structure and ground state", "method": {"name": "r²SCANh", "program": "dft", "in_general": "The crystal is relaxed with density functional theory in a plane-wave PAW code, using r²SCANh, a hybrid of r²SCAN with a tenth of exact exchange, with spin. DFT starts from a learned potential's guess (PET-MAD or PET-OMat) where that lies near the starting structure, and from the starting structure too where the guess goes far. A few collinear magnetic orders are tried wherever a moment survives, and the relaxation keeps the starting symmetry unless such an order lowers it. All this is at 0 K, for perfectly ordered crystals, without zero-point energy, spin–orbit coupling, a Hubbard U or long-range dispersion forces. Here r²SCAN relaxes each crystal first and searches its magnetic orders. r²SCANh then relaxes it again on a coarser k-mesh, and its energy is corrected to the usual mesh by the change that r²SCAN shows between the two. That leaves an error of about 2 meV per atom in an insulator, and up to 20 in a metal. Where both functionals give a crystal no moments and a gap of over 0.15 eV, and r²SCAN shows that the coarser mesh displaces its structure, that is corrected in the same way."}, "structure": {"cell": {"a": 5.519, "b": 5.802, "c": 9.678, "beta": 124.48}, "sites": [["Ca", "2a", 0, 0, 0], ["Ca", "4e", 0.2267, 0.0583, 0.7433], ["W", "2d", 0.5, 0, 0.5], ["O", "4e", 0.1667, 0.1754, 0.4498], ["O", "4e", 0.2612, 0.7256, 0.4282], ["O", "4e", 0.391, 0.0544, 0.2757]], "relaxed_in": "r²SCANh", "starting_structure": "a measured one from the Crystallography Open Database", "before_relaxation": {"space_group": "P2_1/c", "cell": {"a": 5.552, "b": 5.81, "c": 9.728, "beta": 124.61}, "sites": [["Ca", "2a", 0, 0, 0], ["Ca", "4e", 0.2294, 0.0569, 0.7442], ["W", "2d", 0.5, 0, 0.5], ["O", "4e", 0.1676, 0.1755, 0.4505], ["O", "4e", 0.2641, 0.7248, 0.4306], ["O", "4e", 0.387, 0.0526, 0.2746]]}}, "values": {"volume_Å3_per_atom": 12.77, "density_g_per_cm3": 5.2, "formation_energy_eV_per_atom": -3.047, "band_gap_eV": 4.51, "least_direct_gap_eV": 4.73, "magnetic_order": "none"}, "measured": ["Measured at an unlisted temperature: a = 5.552 Å, b = 5.810 Å, c = 9.728 Å and β = 124.61° (Day et al., Journal of Solid State Chemistry, 2011; COD 1563081). The relaxed volume is 1.1% smaller. In the measured cell, the relaxed fractional coordinates put every atom within 0.03 Å of its measured place."], "notes_on_the_results": {"notes": ["Relaxed Ca₃WO₆: space group P2_1/c, 20 atoms in the primitive cell, 12.77 Å³ per atom, 5.20 g/cm³", "Neighbours: Ca1 has 6 O (2 at 2.27, 2 at 2.31 and 2 at 2.33 Å) [CaO₆ octahedron, angles 85 to 95°]. Ca2 has 8 O at 2.31 to 2.98 Å [1 more O at 3.37 Å]. W has 6 O (2 at 1.91, 2 at 1.92 and 2 at 1.93 Å) [WO₆ octahedron]. O1 has 1 W at 1.91 Å and 4 Ca (2 at 2.27 to 2.33 and 2 at 2.69 to 2.75 Å). O2 has 1 W at 1.93 Å and 4 Ca (3 at 2.33 to 2.55 and 1 at 2.98 Å). O3 has 1 W at 1.92 Å and 3 Ca (2 at 2.31 and 1 at 2.38 Å). The shortest Ca–Ca distance is 3.22 Å and Ca–W 3.28 Å.", "Formation energy: −3.047 eV per atom, from fcc Ca (space group Fm-3m), bcc W (space group Im-3m) and O₂ molecules.", "Magnetism: no moments.", "r²SCAN had relaxed the crystal to 12.84 Å³ per atom.", "Band gap (r²SCANh): 4.51 eV, indirect, from the zone-boundary point k = (0.5, 0, 0) to Γ. The least direct gap is 4.73 eV, at Γ. On this structure r²SCAN's gap is 3.68 eV, and its least direct gap is 3.91 eV. Here k is in the reciprocal axes of the conventional cell."]}, "run_times": {"this_calculation": ["r²SCAN single point, 2 runs (20 atoms): 6 s (12 k-points) and 16 s (36 k-points, spin-polarised) on 4 vCPUs (AMD EPYC).", "r²SCAN single point, 2 runs (20 atoms, 150 k-points): 8 to 18 s each on 16 vCPUs.", "r²SCAN relaxation (20 atoms, 36 k-points, 5 steps): 7 s on 16 vCPUs (AMD EPYC).", "r²SCANh relaxation (20 atoms, 12 k-points, 5 steps): 46 s on 16 vCPUs (Intel Xeon).", "r²SCAN single point with band energies, 2 runs (20 atoms, 36 k-points): 15 s (bands at 51 k-points) and 27 s (bands at 97 k-points) on 16 vCPUs (Intel Xeon).", "r²SCAN single point with band energies (20 atoms, 36 k-points, bands at 10 k-points): 8 s on 4 vCPUs (AMD EPYC).", "r²SCANh single point with band energies (20 atoms, 24 k-points, bands at 3 k-points): 19 s on 16 vCPUs (AMD EPYC).", "Together these used 39 vCPU-minutes."]}}